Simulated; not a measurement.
{"formula": "Mg2SnSiP4", "space_group": "I-4", "property": "electric field gradients and quadrupole couplings", "method": {"name": "r²SCAN", "program": "dft", "known_error": "In our tests on 74 crystals, 83 quadrupole couplings of various elements lay typically 10% from the measured ones, and within 25% four times in five, though small ones can be far off."}, "notes": ["The gradients are for atoms at rest. Vzz is the tensor's principal value of largest size. A coupling is the size of eQVzz/h, for the isotope's tabulated quadrupole moment Q (Stone, IAEA, INDC(NDS)-0833, 2021). A site's number counts its element's sites in the structure's order.", "Spin–orbit coupling is left out, which can move the gradients at and beside Sn. In our tests it moved some heavy elements' by next to nothing, and Bi's in Bi₂Se₃ by over half.", "The remaining notes are on the crystal's structure and ground state.", "The gap in r²SCAN is typically 20 to 30% too narrow, by our tests."], "caution": "Some of these results are doubtful; see the notes after them.", "structure": {"cell": {"a": 5.801, "c": 10.884}, "sites": [["Mg", "2a", 0, 0, 0], ["Mg", "2c", 0, 0.5, 0.25], ["Sn", "2b", 0, 0, 0.5], ["Si", "2d", 0, 0.5, 0.75], ["P", "8g", 0.2286, 0.2731, 0.866]], "relaxed_in": "r²SCAN", "starting_structure": "a calculated one from the Open Quantum Materials Database"}, "values": {"sites": {"Mg1": {"Vzz_1e21_V_per_m2": 0.175, "asymmetry": 0.0, "Vzz_axis": "along c", "isotope": "25Mg", "quadrupole_coupling_size_MHz": 0.842, "highest_NQR_line_MHz": 0.253}, "Mg2": {"Vzz_1e21_V_per_m2": 1.45, "asymmetry": 0.0, "Vzz_axis": "along c", "isotope": "25Mg", "quadrupole_coupling_size_MHz": 6.99, "highest_NQR_line_MHz": 2.1}, "Sn": {"Vzz_1e21_V_per_m2": -0.52, "asymmetry": 0.0}, "Si": {"Vzz_1e21_V_per_m2": 0.31, "asymmetry": 0.0}, "P": {"Vzz_1e21_V_per_m2": -7.64, "asymmetry": 0.92}}}, "ground_state": {"method": "r²SCAN", "program": "dft", "energy_above_hull_meV_per_atom": 4, "magnetic_order": "none"}, "notes_on_the_results": {"notes": ["Where the asymmetry is near 1, Vzz's sign and axis say little."]}, "run_times": {"this_property": ["r²SCAN single point with electric field gradients (8 atoms, 200 k-points): 13 s on 4 vCPUs (AMD EPYC)."]}}